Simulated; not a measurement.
{"formula": "GdCdGa", "space_group": "P-62m", "property": "orbital make-up of the electronic states", "method": {"name": "r²SCAN, with Löwdin's projections of the states", "program": "our DFT code", "known_error": "In our tests on 61 crystals, our DFT code and VASP agreed within 0.05 eV on a centre and 1 point on a share nine times in ten, but another choice of orbitals often changes a share by 10 to 60% of itself, and typically moves a centre by 0.1 eV, or by 0.3 for an early metal's d and 0.7 for a metal's p."}, "notes": ["Our DFT code projects the states on free atoms' orbitals, made orthogonal by Löwdin's method, and our own script averages over energy, so counts and shares are approximate.", "A shell's centre is the mean energy of the middle 80% of its filled states, over all its element's atoms, and its marks are the means around their 10% and 90% points. Its count includes its share of the bonds, so a formally empty shell has one too.", "In our tests against measurement (in arXiv:1505.05245 and arXiv:2007.11150), r²SCAN put the d states of Zn and Cd 1.6 to 3.2 eV too high.", "r²SCAN puts Gd's filled 4f states about 3 eV too high, and its empty ones too low.", "Energies are from the Fermi level, and states are counted down to −12 eV, or −17 for Gd 5d, Cd 4d, Ga 4s and Ga 4p. A shell may have gaps between its marks, so its centre is a mean and needn't be a level. Weight in a distant band can pull a mark far out, and the centre too.", "Densities of states are of both spins, and are converged to about 5%, except beside narrow peaks and in dips. Those at the Fermi level are averaged over about 0.1 eV, so beside a steep edge they take in its tail.", "The rest of the states lies in shells that aren't named, such as most elements' outer s, or in no orbital, as between the atoms. Most metals' empty p shells aren't projected on, so their neighbours' counts and shares take in part of that weight.", "The d shell of Gd is wide enough to take in part of the neighbours' states, so its weight in the filled states and at the Fermi level can be too high.", "These states are calculated without spin–orbit coupling, which would split Gd 4f.", "The remaining notes are on the crystal's structure and ground state.", "r²SCAN can choose the wrong magnetic order in a metal."], "caution": "The crystal's structure or ground state is in some doubt; see the notes after the results.", "values": {"filled_shells": {"Gd 5d": {"electrons_per_atom": 2.3, "centre_eV": -2.19, "lower_mark_eV": -6.4, "upper_mark_eV": -0.6}, "Gd 4f": {"electrons_per_atom": 7.0, "centre_eV": -5.69, "lower_mark_eV": -5.7, "upper_mark_eV": -5.6}, "Cd 4d": {"electrons_per_atom": 9.9, "centre_eV": -9.34, "lower_mark_eV": -9.7, "upper_mark_eV": -9.1}, "Ga 4s": {"electrons_per_atom": 1.3, "centre_eV": -6.46, "lower_mark_eV": -9.1, "upper_mark_eV": -3.1}, "Ga 4p": {"electrons_per_atom": 2.9, "centre_eV": -2.15, "lower_mark_eV": -5.5, "upper_mark_eV": -0.7}}, "states_at_the_fermi_level_per_eV_per_atom": 0.12, "mean_states_per_eV_per_atom_in_ranges_from_the_fermi_level": {"−1.5 to 0 eV": 0.56, "−0.3 to 0 eV": 0.13, "0 to 0.3 eV": 0.23, "0 to 1.5 eV": 1.61}, "shares_at_the_fermi_level_percent": {"Gd 5d": 61, "Ga 4p": 27, "Gd 4f": 3, "Cd 4d": 1, "Ga 4s": 1, "the rest": 8}, "states_at_the_fermi_level_per_eV_per_atom_of_its_element": {"Gd 5d": 0.22, "Gd 4f": 0.011, "Cd 4d": 0.004, "Ga 4s": 0.002, "Ga 4p": 0.095}}, "structure": {"cell": {"a": 7.276, "c": 4.411}, "sites": [["Gd", "3f", 0.4223, 0, 0], ["Cd", "3g", 0.7519, 0, 0.5], ["Ga", "1a", 0, 0, 0], ["Ga", "2d", "1/3", "2/3", 0.5]], "relaxed_in": "r²SCAN", "starting_structure": "a calculated one from the Open Quantum Materials Database"}, "ground_state": {"method": "r²SCAN", "program": "our DFT code", "energy_above_hull_meV_per_atom": 0, "magnetic_order": "antiferromagnetic", "kind_of_order_is_decided_in_this_method": false}, "notes_on_the_results": {"notes": ["Within 1.5 eV of the Fermi level the density of states, per eV and atom and averaged over about 0.1 eV, is highest (7.23) at +1.40 eV. Within 1.5 eV of the Fermi level it is lowest (0.11) at −0.05 eV.", "The remaining notes are on the crystal's structure and ground state.", "Learned potentials relaxed some other structures of this formula and put them higher, and DFT didn't calculate them, so one may still be lower.", "The magnetic order is undecided, since the lowest states are too close to rank with confidence."]}, "run_times": {"this_property": ["Our DFT code, r²SCAN single point with density of states (18 atoms, 120 k-points, 810-point k-mesh for the density of states, spin-polarised): 3.6 min on 16 vCPUs (AMD EPYC)."]}}